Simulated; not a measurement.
{"formula": "RuPS", "space_group": "P2_1", "property": "effective masses", "method": {"name": "r²SCAN without spin–orbit coupling or phonons, as the bare bands' conductivity masses, averaged over each edge's carriers at 300 K", "program": "The DFT code and BoltzTraP2 26.3.1", "known_error": "We have no test on the edges of a gap that may lie between d levels, whose masses depend strongly on the functional."}, "notes": ["A carrier's mass is the harmonic mean over directions.", "The distance to the next band is the least at one k-point, among the states within 0.1 eV of the edge.", "Coordinates of k are in the reciprocal axes of the conventional cell.", "The remaining notes are on the crystal's structure and ground state.", "The gap in r²SCAN is typically 20 to 30% too narrow, by our tests."], "values": {"electron_mass_mₑ": 1.8, "electron_masses_by_direction_mₑ": {"at 6° from the normal to the bc plane": 0.89, "along b": 3.4, "at 6° from c": 4.5}, "electron_density_of_states_mass_mₑ": 2.4, "effective_density_of_conduction_states_at_300_K_per_cm3": 9.6e+19, "conduction_bottom_at": "Γ", "distance_to_the_next_conduction_band_eV": 0.01, "hole_mass_mₑ": 0.97, "hole_masses_by_direction_mₑ": {"at 9° from a": 0.5, "along b": 1.2, "at 9° from the normal to the ab plane": 3.8}, "hole_density_of_states_mass_mₑ": 1.5, "effective_density_of_valence_states_at_300_K_per_cm3": 4.5e+19, "valence_top_at": "zone-boundary point k = (0.5, 0, 0)", "distance_to_the_next_valence_band_eV": 0.0}, "structure": {"cell": {"a": 5.777, "b": 5.774, "c": 5.849, "beta": 111.7}, "sites": [["Ru", "2a", 0.2252, 0, 0.458], ["Ru", "2a", 0.2243, 0.4962, 0.9607], ["P", "2a", 0.1615, 0.1296, 0.0676], ["P", "2a", 0.3427, 0.6228, 0.3833], ["S", "2a", 0.1641, 0.3815, 0.5631], ["S", "2a", 0.3411, 0.8891, 0.8862]], "relaxed_in": "r²SCAN", "starting_structure": "a calculated one from the Alexandria database"}, "ground_state": {"method": "r²SCAN", "program": "dft", "energy_above_hull_meV_per_atom": 47, "magnetic_order": "none"}, "notes_on_the_results": {"notes": ["The remaining notes are on the crystal's structure and ground state.", "The crystal lies 47 meV per atom above another structure of this formula, one from our own calculations in space group P2_1/c."]}, "run_times": {"this_property": ["r²SCAN single point with band energies, 5 runs (12 atoms, 48 k-points): from 9 s (bands at 100 k-points) to 25 s (bands at 320 k-points) on 16 vCPUs (AMD EPYC), summing to 92 s.", "BoltzTraP2, band interpolation and Boltzmann transport (12 atoms, 4 bands, 598 irreducible k-points): 7 s on 4 vCPUs (AMD EPYC).", "Together these used 25 vCPU-minutes."]}}